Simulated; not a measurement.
{"title": "Zr dissolved in hexagonal MoC", "series": ["Guests in hexagonal MoC, on the Mo site", "Zr in conducting carbides, on a metal's site"], "method": "Plane-wave PAW DFT in our DFT code, in a neutral periodic cell of the ideal crystal, of fixed size, at 0 K, with no zero-point energy or spin–orbit coupling. The learned potential PET-OMat-S 1.0 proposed starting structures, and gives none of the values. r²SCAN relaxed them with quicker settings: a 2×2×2 k-mesh, a smearing of 0.2 eV, coarser grids, larger cores for a host's late metals, and plane waves that fade out around 390 eV. r²SCAN's energies are single points at those structures, on a 6×6×6 mesh (interpolated from a coarser one) with that cutoff at 450 eV and a search for lower electronic and magnetic states, and are extrapolated from a smearing of 0.1 eV to none. PBEsol, RPBE and optB86b-vdW gave single points on the coarse mesh, with spin only where r²SCAN has moments and with those structures stretched to each one's own lattice, and take r²SCAN's correction for the mesh.", "definitions": "A solution energy is that of putting one guest atom in the crystal, and is positive where that costs energy. The guest comes from hexagonal close-packed Zr. A removed host atom goes to a reservoir at either of two limits. Each is where the host meets that pure element (body-centred cubic Mo; diamond) or, if that comes first, where the other element's vacancies cost nothing. Each method has its own limits, which are named as in r²SCAN. These are outer bounds, which ignore antisites, the host's other compounds and any that the guest would form. A relaxation volume is by how much the defect would swell the crystal at a fixed shape (which the bulk modulus also assumes), from the cell's pressure. The strain energy is roughly what that swelling would take off the solution energy, and hasn't been taken off. A route's highest saddle includes the making of any vacancy, and so is its activation energy in equilibrium, along its easiest direction. Routes and sites that aren't listed aren't compared, and may be lower.", "known_errors": "These solution energies haven't been checked against measurements. In compounds, activation energies were on average 51% off the measured ones, and 9 of 10 were too high. That misses our mark for the values. In tests, a final mesh 1.6 times as dense moved 9 solution energies by 0.03 eV on average (0.9% of their size, and 0.06 eV at most). Cells of twice the size moved 15 solution energies by 0.05 eV on average (1.4% of their size, and 0.19 eV at most). VASP in our DFT code's place moved 9 solution energies by 0.01 eV on average (0.3% of their size, and 0.03 eV at most).", "host": {"name": "hexagonal MoC", "structure": "WC type", "space_group": "P-6m2 (187)", "r²SCAN lattice constants, Å": [2.912, 2.912, 2.817], "r²SCAN bulk modulus, GPa": 365, "supercell": "128 sites, at least 11.27 Å from their images", "formation energy, eV per atom": {"r²SCAN": -0.21, "PBEsol": -0.23, "RPBE": -0.18, "optB86b-vdW": -0.23}, "r²SCAN mean Bader charges, e": {"Mo": 1.34, "C": -1.34}, "r²SCAN chemical potentials, in eV from the pure elements'": {"Mo-rich": {"Mo": 0.0, "C": -0.43}, "C-rich": {"Mo": -0.43, "C": 0.0}}}, "sites": {"on the Mo site": {"solution energy, eV": {"against pure Mo": {"r²SCAN": 0.76, "PBEsol": 0.9, "RPBE": 0.8, "optB86b-vdW": 0.75}, "Mo-rich": {"r²SCAN": 0.76, "PBEsol": 0.9, "RPBE": 0.8, "optB86b-vdW": 0.75}, "C-rich": {"r²SCAN": 0.33, "PBEsol": 0.45, "RPBE": 0.43, "optB86b-vdW": 0.3}}, "agreement": "r²SCAN, PBEsol, RPBE and optB86b-vdW put its value against pure Mo from 0.75 to 0.90 eV, a spread of 20% of r²SCAN's value.", "in r²SCAN": {"guest's nearest atoms' distances, Å": {"C": [2.28, 2.28, 2.28, 2.28, 2.28, 2.28], "Mo": [2.83, 2.83, 2.94, 2.94, 2.94, 2.94, 2.94, 2.94]}, "guest's Bader charge, e": 1.82, "guest's Bader volume, Å³": 10.5, "guest's moment, μB": 0.0, "relaxation volume, Å³": 5.4, "those distances in the perfect crystal, Å": {"C": [2.19, 2.19, 2.19, 2.19, 2.19, 2.19], "Mo": [2.82, 2.82]}, "guest's distance from the site, Å": 0.0, "largest move of a host atom, Å": 0.09, "strain energy of the fixed cell, eV": 0.03, "atoms around the guest (x y z from it, Å)": "C -1.51 -0.87 -1.48; C -1.51 -0.87 1.48; C 1.51 -0.87 -1.48; C 1.51 -0.87 1.48; C 0.00 1.74 -1.48; C 0.00 1.74 1.48; Mo 0.00 0.00 -2.83; Mo 0.00 0.00 2.83; Mo 2.94 0.00 0.00; Mo -2.94 0.00 0.00; Mo 1.47 -2.55 0.00; Mo -1.47 -2.55 0.00; Mo 1.47 2.55 0.00; Mo -1.47 2.55 0.00"}}}, "compared": {"Mo-rich": {"each route's highest saddle over the guest on its lowest site, eV": {"by Mo vacancies": {"r²SCAN": 8.48, "PBEsol": 8.94, "RPBE": 8.05, "optB86b-vdW": 8.69}}}, "C-rich": {"each route's highest saddle over the guest on its lowest site, eV": {"by Mo vacancies": {"r²SCAN": 8.05, "PBEsol": 8.49, "RPBE": 7.68, "optB86b-vdW": 8.24}}}}, "run_times": ["r²SCAN relaxation of the perfect supercell, in our DFT code (128 atoms): 54 s on 16 vCPUs (AMD EPYC).", "r²SCAN single points at the full cutoff, on the fine mesh with a search for lower electronic states, and on the coarse mesh, in our DFT code (128 atoms): 450 s on 16 vCPUs (AMD EPYC).", "single points in PBEsol, RPBE, optB86b-vdW, in our DFT code (128 atoms): 96 s on 8 vCPUs (AMD EPYC).", "relaxations of a reference crystal or molecule in each functional, in our DFT code, 8 runs (1 to 8 atoms): 5 to 15 s each on 8 vCPUs (AMD EPYC).", "a search for single sites' forms with the learned potential PET-OMat-S 1.0, which only proposes structures (128 atoms): 61 s on 4 vCPUs (AMD EPYC).", "r²SCAN relaxations of one site, in our DFT code (128 atoms): 90 s on 8 vCPUs (AMD EPYC 9755).", "r²SCAN single points at the full cutoff, on the fine mesh with a search for lower electronic states, and on the coarse mesh, in our DFT code (128 atoms): 30 s on one H100.", "single points in PBEsol, RPBE, optB86b-vdW, in our DFT code (128 atoms): 12 s on one H100."]}